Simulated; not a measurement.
{"formula": "Ni2HfGa", "space_group": "Fm-3m", "property": "relaxed structure and ground state", "method": {"name": "r²SCAN+D4", "program": "dft", "in_general": "The crystal is relaxed with density functional theory in a plane-wave PAW code, using r²SCAN+D4, with spin. That is r²SCAN, a meta-GGA functional, with the D4 correction for dispersion forces. DFT starts from a learned potential's guess (PET-MAD or PET-OMat) where that lies near the starting structure, and from the starting structure too where the guess goes far. A few collinear magnetic orders are tried wherever a moment survives, and the relaxation keeps the starting symmetry unless such an order lowers it. All this is at 0 K, for perfectly ordered crystals, without zero-point energy, spin–orbit coupling or a Hubbard U. D4 adds an attraction between pairs of atoms, whose strength goes by their elements, their numbers of neighbours and their estimated charges, and a term for triples. For many elements the pairs' strength can change abruptly with the number of neighbours, which put steps of up to 40 meV per atom in the energies of their measured crystals as we scaled the cells. Such steps turned up with Be, Na, Mg, K, Ca, Cr, Mn, Fe, Co, Ni, Rb, Sr, Tc, Ru, Pd, In, Sn, Cs, Ba, Eu, Re, Os, Tl and Pb, though seldom with some of them. Smaller ones, of up to about 7 meV per atom, also turned up with some of the other elements, most often Mo and W."}, "notes": ["The dispersion term of r²SCAN+D4 can change abruptly with an atom's number of neighbours. As we scaled measured crystals' cells, this put steps of up to 12 meV per atom in the energies of some with Ni. We didn't check this crystal or its elements' references for such a step. One could make its cell and energy wrong."], "structure": {"cell": {"a": 6.01}, "sites": [["Ni", "8c", 0.25, 0.25, 0.25], ["Hf", "4a", 0, 0, 0], ["Ga", "4b", 0.5, 0.5, 0.5]], "relaxed_in": "r²SCAN+D4", "starting_structure": "a measured one from the Crystallography Open Database", "before_relaxation": {"space_group": "Fm-3m", "cell": {"a": 6.045}, "sites": [["Ni", "8c", 0.25, 0.25, 0.25], ["Hf", "4a", 0, 0, 0], ["Ga", "4b", 0.5, 0.5, 0.5]]}}, "values": {"volume_Å3_per_atom": 13.57, "density_g_per_cm3": 11.19, "formation_energy_eV_per_atom": -0.553, "band_gap_eV": 0.0, "magnetic_order": "none"}, "measured": ["Measured at an unlisted temperature: a = 6.045 Å (Materials Letters 1, 90, 1983; COD 1523077). The relaxed volume is 1.7% smaller."], "notes_on_the_results": {"notes": ["Relaxed Ni₂HfGa: space group Fm-3m, 4 atoms in the primitive cell, 13.57 Å³ per atom, 11.19 g/cm³", "Neighbours: Ni has 4 Hf at 2.60 Å, 4 Ga at 2.60 Å and 6 Ni at 3.00 Å. Hf has 8 Ni at 2.60 Å and 6 Ga at 3.00 Å. Ga has 8 Ni at 2.60 Å and 6 Hf at 3.00 Å.", "Formation energy: −0.553 eV per atom, from ferromagnetic fcc Ni (space group Fm-3m), hcp Hf (space group P6_3/mmc) and α-Ga (space group Cmce).", "Magnetism: no moments. No lower state came from starting with parallel or opposed spins.", "Band gap (r²SCAN+D4): none, so it is a metal. The density of states at the Fermi level, averaged over about 0.1 eV, is 0.68 per eV per atom."]}, "run_times": {"this_calculation": ["r²SCAN+D4 single point, 16 runs: from 5 s (4 atoms, 9×9×9 k-mesh, spin-polarised, light settings) to 23 s (8 atoms, 432 k-points, spin-polarised, light settings) on 4 vCPUs, summing to 2.9 min.", "r²SCAN+D4 relaxation, 2 runs (4 atoms): 7 s (9×9×9 k-mesh, 5 steps) and 14 s (16×16×16 k-mesh, 4 steps) on 4 vCPUs (Intel Xeon).", "r²SCAN+D4 single point with band energies (4 atoms, 9×9×9 k-mesh, bands at 145 k-points): 17 s on 4 vCPUs (Intel Xeon).", "Together these used 14 vCPU-minutes."]}}